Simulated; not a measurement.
{"formula": "Gd2Fe2I", "space_group": "P6_3/mmc", "property": "Mössbauer parameters", "of": {"nucleus": "155Gd"}, "method": {"name": "r²SCAN", "program": "dft", "known_error": "In our tests its isomer shifts missed 17 measured ones by 0.02 mm/s on average, of a range of 0.7."}, "notes": ["The parameters are for atoms at rest. Velocities are for the γ ray of 86.5 keV. The coupling is eQVzz, for the ground level's tabulated quadrupole moment Q of +1270 mb (Stone, IAEA, INDC(NDS)-0833, 2021).", "The isomer shift is against a source in SmPd₃, from the density at the nucleus by a straight line that is fitted to the measured shifts of 17 sites. Thirteen of those sites are in closely related silicides, and none is in an oxide. In our tests on three metals, Vzz was 0.4 to 1.6 times the measured one.", "Spin–orbit coupling is left out, which can move the gradients at and beside Gd and I. In our tests it moved some heavy elements' by next to nothing, and Bi's in Bi₂Se₃ by over half.", "The gradients are those of the magnetic state, whose order, uneven filling of the orbitals or slight distortion can give a site a gradient or an asymmetry that the structure's symmetry forbids.", "The remaining notes are on the crystal's structure and ground state.", "r²SCAN can give a metal moments that are too large, or that the real one lacks, and can choose the wrong order.", "r²SCAN puts the magnetic metals Cr, Fe and Co too low in energy beside many of their compounds, so this crystal's energy above the hull may be too high."], "caution": "The crystal's structure or ground state is in some doubt; see the notes after the results.", "values": {"sites": {"Gd": {"isomer_shift_mm_per_s": 0.25, "quadrupole_coupling_mm_per_s": 1.04, "Vzz_1e21_V_per_m2": 2.36, "asymmetry": 0, "Vzz_axis": "along c"}}}, "structure": {"cell": {"a": 4.081, "c": 17.17}, "sites": [["Gd", "4e", 0, 0, 0.1057], ["Fe", "4f", "1/3", "2/3", 0.5049], ["I", "2c", "1/3", "2/3", 0.25]], "relaxed_in": "r²SCAN", "starting_structure": "a calculated one from the Materials Project"}, "ground_state": {"method": "r²SCAN", "program": "dft", "energy_above_hull_meV_per_atom": 13, "magnetic_order": "ferrimagnetic", "kind_of_order_is_decided_in_this_method": false}, "notes_on_the_results": {"notes": ["No hyperfine field is given, since in our tests at Eu and Gd its contact part was 3 to 8 times the whole measured field.", "The remaining notes are on the crystal's structure and ground state.", "The magnetic order is undecided, since the lowest states are too close to rank with confidence."]}, "run_times": {"this_property": ["r²SCAN single point with electric field gradients, 2 runs (10 atoms, spin-polarised): 91 s (1,024 k-points) and 2.5 min (2,000 k-points) on 16 vCPUs (AMD EPYC)."]}}